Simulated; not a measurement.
{"formula": "La2MgAl7", "space_group": "P-4m2", "property": "orbital make-up of the electronic states", "method": {"name": "r²SCAN, with Löwdin's projections of the states", "program": "our DFT code", "known_error": "In our tests on 61 crystals, our DFT code and VASP agreed within 0.05 eV on a centre and 1 point on a share nine times in ten, but another choice of orbitals often changes a share by 10 to 60% of itself, and typically moves a centre by 0.1 eV, or by 0.3 for an early metal's d and 0.7 for a metal's p."}, "notes": ["Our DFT code projects the states on free atoms' orbitals, made orthogonal by Löwdin's method, and our own script averages over energy, so counts and shares are approximate.", "A shell's centre is the mean energy of the middle 80% of its filled states, over all its element's atoms, and its marks are the means around their 10% and 90% points. Its count includes its share of the bonds, so a formally empty shell has one too.", "Energies are from the Fermi level, and states are counted down to −12 eV, or −17 for La 5d and Al 3p. A shell may have gaps between its marks, so its centre is a mean and needn't be a level. Weight in a distant band can pull a mark far out, and the centre too.", "Densities of states are of both spins, and are converged to about 5%, except beside narrow peaks and in dips. Those at the Fermi level are averaged over about 0.1 eV, so beside a steep edge they take in its tail.", "The rest of the states lies in shells that aren't named, such as most elements' outer s, or in no orbital, as between the atoms. Most metals' empty p shells aren't projected on, so their neighbours' counts and shares take in part of that weight.", "The d shell of La is wide enough to take in part of the neighbours' states, so its weight in the filled states and at the Fermi level can be too high.", "The f shell of La is empty in the free atom, so its count is mixed in from other states, and its weight in the filled states and at the Fermi level depends much on the projection."], "values": {"filled_shells": {"La 5d": {"electrons_per_atom": 2.3, "centre_eV": -2.32, "lower_mark_eV": -6.1, "upper_mark_eV": -0.4}, "La 4f": {"electrons_per_atom": 0.2, "centre_eV": -1.41, "lower_mark_eV": -4.3, "upper_mark_eV": -0.1}, "Al 3p": {"electrons_per_atom": 2.3, "centre_eV": -3.18, "lower_mark_eV": -6.9, "upper_mark_eV": -1.1}}, "states_at_the_fermi_level_per_eV_per_atom": 0.58, "mean_states_per_eV_per_atom_in_ranges_from_the_fermi_level": {"−1.5 to 0 eV": 0.32, "−0.3 to 0 eV": 0.39, "0 to 0.3 eV": 0.57, "0 to 1.5 eV": 0.67}, "shares_at_the_fermi_level_percent": {"Al 3p": 36, "La 5d": 34, "La 4f": 7, "the rest": 23}, "states_at_the_fermi_level_per_eV_per_atom_of_its_element": {"La 5d": 0.99, "La 4f": 0.2, "Al 3p": 0.29}}, "structure": {"cell": {"a": 4.384, "c": 11.359}, "sites": [["La", "2g", 0, 0.5, 0.2587], ["Mg", "1a", 0, 0, 0], ["Al", "1b", 0.5, 0.5, 0], ["Al", "1c", 0.5, 0.5, 0.5], ["Al", "1d", 0, 0, 0.5], ["Al", "2g", 0, 0.5, 0.6327], ["Al", "2g", 0, 0.5, 0.8575]], "relaxed_in": "r²SCAN", "starting_structure": "a calculated one from the Alexandria database"}, "ground_state": {"method": "r²SCAN", "program": "our DFT code", "energy_above_hull_meV_per_atom": 18, "magnetic_order": "none"}, "notes_on_the_results": {"notes": ["Within 1.5 eV of the Fermi level the density of states, per eV and atom and averaged over about 0.1 eV, is highest (0.94) at the upper end of that range. Within 1.5 eV of the Fermi level it is lowest (0.20) at −0.40 eV."]}, "run_times": {"this_property": ["Our DFT code, r²SCAN single point with density of states (10 atoms, 192 k-points, 1,350-point k-mesh for the density of states): 18 s on 16 vCPUs (AMD EPYC)."]}}